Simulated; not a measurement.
{"formula": "LaCuSb2", "space_group": "P4/nmm", "property": "surface energy and work function", "of": {"face": "(1 0 1)", "termination": "Sb, with CuSb at 0.58 Å beneath it as cut"}, "method": {"name": "r²SCAN+rVV10 on a slab", "program": "dft", "known_error": "In our r²SCAN tests, work functions were 0.2 eV too low on average and up to 0.7 (37 faces of 16 crystals), and five elements' mean surface energies within 21% of measurement; compounds' are untested."}, "notes": ["The surface stress is rough: in our test on one face of a metal, it went from 0.8 to 1.9 N/m with the mesh and the thickness.", "The slab is bare and stoichiometric. A learned potential (PET-OMat) chose its cut and starting positions, from which r²SCAN+rVV10 relaxed it. A reconstruction may have been missed, and no other thickness was tried.", "The values leave out spin–orbit coupling."], "structure": {"origin_choice": 2, "cell": {"a": 4.361, "c": 10.405}, "sites": [["La", "2c", 0.25, 0.25, 0.2496], ["Cu", "2a", 0.75, 0.25, 0], ["Sb", "2b", 0.75, 0.25, 0.5], ["Sb", "2c", 0.25, 0.25, 0.8554]], "relaxed_in": "r²SCAN+rVV10", "starting_structure": "a calculated one from the Materials Project", "slab": {"atoms": 24, "thickness_A": 12.1, "surface_cell": {"a": 4.36, "b": 11.28, "gamma": 90.0}}}, "values": {"surface_energy_J_per_m2": 0.94, "work_function_eV": 4.35, "tensile_surface_stress_averaged_over_directions_N_per_m": 0.9, "outer_atoms_move_out_from_slab_middle_A": {"Sb": -0.03}}, "ground_state": {"method": "r²SCAN+rVV10", "program": "dft", "energy_above_hull_meV_per_atom": 0, "magnetic_order": "none"}, "notes_on_the_results": {"notes": ["The cut breaks 12.2 La–Sb (3.27 to 3.40 Å), 4.1 Cu–Cu (3.08 Å), 4.1 Cu–Sb (2.65 Å), 4.1 La–Cu (3.39 Å) and 4.1 Sb–Sb (3.08 Å) bonds per nm², for the two new faces together."]}, "run_times": {"this_property": ["The learned potential PET-OMat, first guess at the structure, which DFT may not use (8 atoms): 12 s on 4 vCPUs (AMD EPYC).", "The learned potential PET-OMat, screening and relaxations of candidate slabs, 3 runs (at most 112 atoms): from 20 s (1 face) to 2.7 min (12 faces) on 16 vCPUs, summing to 3.4 min.", "r²SCAN+rVV10 relaxation in a fixed cell, 4 runs (cell with vacuum): from 20 s (8 atoms, 81 k-points, 4 steps) to 63 s (24 atoms, 36 k-points, 7 steps) on 16 vCPUs (AMD EPYC), summing to 2.8 min.", "r²SCAN+rVV10 single point, 7 runs: from 11 s (8 atoms, 1,183 k-points) to 50 s (24 atoms, 65 k-points, cell with vacuum) on 16 vCPUs (AMD EPYC), summing to 3.4 min.", "r²SCAN+rVV10 single point (8 atoms, 169 k-points, cell with vacuum): 24 s on 4 vCPUs (AMD EPYC).", "r²SCAN+rVV10 single point with band energies (16 atoms, 91 k-points, bands at 26 k-points, cell with vacuum): 42 s on 16 vCPUs (AMD EPYC).", "Together these used 2.8 vCPU-hours.", "These runs were for 4 cuts of its faces together."]}}